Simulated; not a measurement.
{"formula": "KErO2", "space_group": "R-3m", "property": "infrared spectrum", "method": {"name": "r²SCAN, from the harmonic vibrations at Γ and the Born charges", "program": "our DFT code", "known_error": "In our tests of r²SCAN on 200 measured infrared and Raman lines of 41 crystals, half of the frequencies were within 1.6% and nine in ten within 7%, soft ones worst, but no intensity was compared with a measurement; none of those tests used our PAW files with 4f in the core."}, "notes": ["By symmetry, the optical modes are A1g + Eg, seen in Raman spectra alone; and 2A2u + 2Eu, seen in infrared spectra alone.", "Only a few kinds of bond are examined in naming a mode's motion, so it may also stretch others.", "The lines are at their harmonic, transverse frequencies. Stability away from Γ wasn't calculated. Intensities are areas, averaged over directions and for a mole of the formula as it's written. A relative one has the largest as 100, and is null where symmetry forbids the line. Brackets give the direction of the field that is absorbed. Only the main shares of the kinetic energy are given.", "The remaining notes are on the crystal's structure and ground state.", "Er is calculated as trivalent, with its 4f electrons held in the core, so their moment and levels are left out. Its PAW file is pslibrary's, regenerated with an added f projector that was set by agreement with VASP.", "The gap in r²SCAN is usually too narrow, but the 4f levels that are left out, above all Pr's and Tb's, can really lie inside a wide gap, and make the real one narrower still."], "caution": "The crystal's structure or ground state is in some doubt; see the notes after the results.", "values": {"infrared_active_lines": 4, "strongest_line_cm-1": 252, "its_intensity_km_per_mol": 1860, "total_intensity_km_per_mol": 2415, "highest_polar_longitudinal_frequency_cm-1": 529, "lines": [{"frequency_cm-1": 103, "symmetry": "Eu (⊥ c)", "relative_intensity": 0, "raman_active": false, "kinetic_energy": "K 82%, Er 18%"}, {"frequency_cm-1": 203, "symmetry": "A2u (∥ c)", "relative_intensity": 7, "raman_active": false, "kinetic_energy": "K 81%"}, {"frequency_cm-1": 252, "symmetry": "Eu (⊥ c)", "relative_intensity": 100, "raman_active": false, "kinetic_energy": "O 87%", "motion": "stretches Er–O"}, {"frequency_cm-1": 355, "symmetry": "A2u (∥ c)", "relative_intensity": 22, "raman_active": false, "kinetic_energy": "O 77%, Er 21%"}, {"frequency_cm-1": 376, "symmetry": "Eg", "relative_intensity": null, "raman_active": true, "kinetic_energy": "O 100%", "motion": "stretches Er–O"}, {"frequency_cm-1": 496, "symmetry": "A1g", "relative_intensity": null, "raman_active": true, "kinetic_energy": "O 100%"}]}, "structure": {"cell": {"a": 3.409, "c": 18.545}, "sites": [["K", "3a", 0, 0, 0], ["Er", "3b", 0, 0, 0.5], ["O", "6c", 0, 0, 0.2282]], "relaxed_in": "r²SCAN", "starting_structure": "a calculated one from the Materials Project"}, "ground_state": {"method": "r²SCAN", "program": "our DFT code", "energy_above_hull_meV_per_atom": 0, "magnetic_order_without_4f_moments": "none"}, "notes_on_the_results": {"notes": ["The Born charges, as means over directions and each element's atoms, are 1.19 for K, 3.54 for Er and −2.36 for O. A line's dipole needn't follow from the mean Born charges, since their principal values run from 2.38 to 4.11 for Er.", "The remaining notes are on the crystal's structure and ground state.", "Learned potentials relaxed some other structures of this formula and put them higher, and DFT didn't calculate them, so one may still be lower."]}, "run_times": {"this_property": ["Our DFT code, r²SCAN DFPT Γ-point phonons, permittivity and Born charges with their ground state (4 atoms, 196 k-points, 256-point k-mesh for the field's response in a reduced basis, 480-point k-mesh for the sum of the electric susceptibility): 1.8 min on 4 vCPUs (AMD EPYC)."]}}